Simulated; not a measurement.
{"formula": "Ni2ScSbO6", "space_group": "R3", "property": "spontaneous polarisation and its reversal", "method": {"name": "r²SCAN+U (U = 2.4 eV on Ni), by the Berry phase along a path from a relaxed non-polar structure, at 0 K", "program": "The DFT code, with our own scripts for that structure, the path, the branch and the barrier", "known_error": "In our tests on 22 ferroelectric phases, the polarisation at 0 K was typically 28% from the one measured at finite temperature and usually too high, by half or more in all five with barriers under 5 meV per atom. At worst it was 6.6 times the measured one in SrBi₂Ta₂O₉ and 3.5 times in Sn₂P₂S₆, or 1.9 and 2.3 times other published values, which we took up only after seeing those misses. No measurement tests the barrier or the field."}, "notes": ["The polarisation is the change from the reference, a non-polar structure halfway to the reversed crystal, on the one branch that the Berry phase follows over 10 points of a path from there to the crystal, which are interpolated and not relaxed. It is the charge that this route carries, and one that moves other atoms, or turns whole molecules, can give another size or the opposite sign.", "The reference was relaxed with its symmetry held, and is given with its own axes, origin and order of sites.", "The shifts of the crystal's sites run from the reference to the crystal, and are measured from the mean of the O atoms.", "The ideal field comes from the path's steepest slope of the energy against the polarisation, with the whole crystal turning over at once. Real crystals switch at far lower fields, by moving the walls between domains, if they don't break down first.", "The values leave out spin–orbit coupling.", "The remaining notes are on the crystal's structure and ground state.", "In our tests on oxides of divalent Mn or Ni, the gap in r²SCAN with a U was mostly too narrow, by up to 1.8 eV.", "r²SCAN+U can choose the wrong magnetic order, or give one to a crystal that really has none."], "caution": "Some of these results are doubtful; see the notes after them.", "structure": {"cell": {"a": 5.174, "c": 14.067}, "sites": [["Ni", "3a", 0, 0, 0], ["Ni", "3a", 0, 0, 0.4951], ["Sc", "3a", 0, 0, 0.2033], ["Sb", "3a", 0, 0, 0.6967], ["O", "9b", 0.0298, 0.3472, 0.7642], ["O", "9b", 0.0375, 0.6667, 0.269]], "relaxed_in": "r²SCAN+U (U = 2.4 eV on Ni)", "starting_structure": "a calculated one from the Materials Project"}, "values": {"spontaneous_polarisation_μC_per_cm2": 81.3, "switching_barrier_upper_bound_meV_per_atom": 199, "polar_well_depth_upper_bound_meV_per_atom": 58.2, "ideal_switching_field_upper_bound_MV_per_cm": 114, "its_components_along_the_axes_μC_per_cm2": {"c": 81.3}, "quanta_between_branches_μC_per_cm2": {"c": 207}, "shifts_along_the_polarisation_Å": {"Ni1": 1.71, "Ni2": 0.1, "Sc": 0.28, "Sb": 0.19, "O1": -0.1, "O2": 0.1}, "reference_band_gap_eV": 3.51, "reference_energy_above_the_crystal_meV_per_atom": 58.2, "reference_structure": {"space_group": "R-3", "cell": {"a": 5.22, "c": 14.231}, "sites": [["Ni", "6c", 0, 0, 0.3049], ["Sc", "3a", 0, 0, 0], ["Sb", "3b", 0, 0, 0.5], ["O", "18f", 0.0149, 0.3045, 0.5881]]}}, "ground_state": {"method": "r²SCAN+U", "program": "dft", "energy_above_hull_meV_per_atom": 0, "magnetic_order": "ferrimagnetic"}, "notes_on_the_results": {"notes": ["The path has a hump, 45% of the way from the crystal to the reference. It may be far smaller or absent on a better path, and another route could be easier. Without the hump, the barrier would be the reference's own height.", "The path has a gap at every point that was calculated.", "Another reference, in space group R32, lies 333 meV per atom above the crystal. Its unrelaxed path's barrier is 333 meV per atom. By that route the polarisation would be 126 μC/cm² along −c, since other atoms end in other places, and so more or less charge is carried across the crystal.", "The remaining notes are on the crystal's structure and ground state.", "Its opposed Ni moments are equal, as in an antiferromagnet, and it counts as ferrimagnetic only because no symmetry relates their sites."]}, "run_times": {"this_property": ["The learned potential PET-OMat, screening of polarisation-switching paths (10 atoms, 2 paths): 21 s on 4 vCPUs (AMD EPYC).", "r²SCAN+U relaxation, 3 runs (10 atoms, spin-polarised): from 17 s (6×6×6 k-mesh, 2 steps) to 83 s (98 k-points, 13 steps) on 16 vCPUs, summing to 2.6 min.", "r²SCAN+U single point, 2 runs (10 atoms, 7×7×7 k-mesh, spin-polarised): 48 to 67 s each on 4 vCPUs (Intel Xeon).", "r²SCAN+U single point with band energies, 3 runs (10 atoms, 7×7×7 k-mesh, spin-polarised): from 13 s (bands at 10 k-points) to 29 s (bands at 91 k-points) on 16 vCPUs, summing to 63 s.", "r²SCAN+U single point with band energies (10 atoms, 7×7×7 k-mesh, bands at 10 k-points, spin-polarised): 59 s on 4 vCPUs (Intel Xeon).", "r²SCAN+U single point with Berry-phase polarisation, 19 runs (10 atoms, spin-polarised): from 46 s (5×5×5 k-mesh) to 1.9 min (7×7×7 k-mesh) on 4 vCPUs (Intel Xeon), summing to 24 min.", "Together these used 2.8 vCPU-hours."]}}